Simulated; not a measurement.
{"formula": "MoO2Cl2·H2O", "space_group": "Pmn2_1", "property": "relaxed structure and formation energy", "method": {"name": "r²SCAN+rVV10", "program": "dft", "known_error": "On molecular and organic crystals with hydrogen in our tests, none with a Hubbard U, it put 14 formation energies 0.1 eV per atom below their measured enthalpies, and made volumes 5% too small, on average. Its competing phases and elements may have used any of our builds. Put on one zero, their energies agreed within 0.13 meV per atom in nine of ten, but about one magnetic run in fifty ended in another state."}, "notes": ["The hull is built from a list of measured and predicted phases of these elements, in the same method. Most of those were relaxed by a learned potential and then loosely by DFT, which in a few left the potential's cell as it was.", "In our tests the cohesive energies of 22 transition metals missed by 0.4 eV per atom on average, and a compound carries its elements' errors in proportion.", "The formation energy leaves out zero-point energy, which matters with so much hydrogen.", "A label such as O1 counts that element's sites, in the structure's order.", "The formation energy is relative to bcc Mo, O₂ molecules, H₂ molecules and Cl₂ molecules.", "Our list of phases has no other structure of this formula, so none was compared.", "The gap in r²SCAN+rVV10 is typically 20 to 30% too narrow, by our tests."], "structure": {"cell": {"a": 9.088, "b": 3.864, "c": 6.831}, "sites": [["Mo", "2a", 0, 0.1929, 0], ["O", "2a", 0, 0.2403, 0.2435], ["O", "2a", 0, 0.2476, 0.6676], ["O", "2a", 0, 0.7458, 0.9695], ["H", "4b", 0.0858, 0.3271, 0.5963], ["Cl", "4b", 0.2504, 0.2696, 0.9376]], "relaxed_in": "r²SCAN+rVV10", "before_relaxation": {"source": "a calculated one from the Materials Project", "space_group": "Pmn2_1", "cell": {"a": 9.264, "b": 3.93, "c": 7.89}, "sites": [["Mo", "2a", 0, 0.1618, 0], ["O", "2a", 0, 0.1996, 0.2149], ["O", "2a", 0, 0.2243, 0.7007], ["O", "2a", 0, 0.7149, 0.9699], ["H", "4b", 0.0849, 0.3428, 0.6577], ["Cl", "4b", 0.2464, 0.2499, 0.9412]]}}, "values": {"formation_energy_eV_per_atom": -1.45, "energy_above_hull_meV_per_atom": 0, "cohesive_energy_eV_per_atom": 4.18, "band_gap_eV": 2.64, "gap_is_direct": false, "least_direct_gap_eV": 2.66, "density_g_per_cm3": 3.0, "volume_Å3_per_atom": 14.99, "magnetic_order": "none", "dimensions_of_bonding": 1, "is_polar": true, "nearest_neighbours_Å": {"O–H": 0.97, "Mo–O": 1.67, "Mo–Cl": 2.33}, "neighbours": {"Mo": "4 O (2 at 1.67 to 1.74 and 2 at 2.15 to 2.28 Å, the nearest two 103° apart) and 2 Cl at 2.33 Å [MoO₄Cl₂ octahedron, uneven bonds, angles 79 to 103°]", "O1": "1 Mo at 1.67 Å", "O2": "2 H at 0.97 Å (107° apart) and 1 Mo at 2.28 Å", "O3": "2 Mo at 1.74 and 2.15 Å (168° apart)", "H": "1 O at 0.97 Å, facing 1 Cl at 2.41 Å (O–H···Cl 158°)", "Cl": "1 Mo at 2.33 Å"}, "shortest_distances_of_other_pairs_Å": {"Mo–Mo": 3.86}, "lowest_mixture_of_other_formulas": [{"formula": "MoO2Cl2", "space_group": "Cc", "share_of_atoms": 0.536, "formation_energy_eV_per_atom": -1.659, "structure_is_by_analogy": true}, {"formula": "(H3O)Cl·2H2O", "space_group": "Cc", "share_of_atoms": 0.393, "formation_energy_eV_per_atom": -1.036, "structure_is_from": "the Materials Project"}, {"formula": "MoO3", "space_group": "P2_1/c", "share_of_atoms": 0.071, "formation_energy_eV_per_atom": -2.093, "structure_is_from": "the Materials Project"}], "energy_above_that_mixture_meV_per_atom": -5}, "measured": ["Measured on MoO2Cl2(H2O) (phase not stated): formation enthalpy -245.4 kcal/mol, or -1.33 eV/atom (298 K).", "Measured on MoO2Cl2(H2O) (phase not stated): formation enthalpy -1028.8 kJ/mol.", "Measured: volume 15.51 Å³/atom (diffraction)."], "notes_on_the_results": {"notes": ["DFT reaches this structure both by itself and after a learned potential has taken the relaxation's first steps. No distortion of lower symmetry was looked for, except any that an order of spins or orbitals brings, so the crystal may be unstable against one.", "Through its 4 O and 2 Cl, Mo shares corners with 2 Mo (Mo–O–Mo 168°).", "The strongest bonds, judged by their lengths, form chains, and the shortest contact between those is H–Cl at 2.41 Å. Between atoms other than H it is O–O at 2.90 Å.", "The MoO₃ in the mixture lies 22 meV per atom below a measured form, which is in space group Pnma (COD 9014987).", "The relaxed crystal is itself among the listed phases, one from OQMD.", "No moments survive from a start with parallel spins.", "The band gap is indirect, from the zone-boundary point k = (0.5, 0.5, 0.5) to Γ. The least direct gap lies at Γ. Here k is in the reciprocal axes of the conventional cell."]}, "run_times": {"relaxation_and_ground_state": ["r²SCAN+rVV10 single point, 2 runs (16 atoms, spin-polarised): 17 s (36 k-points) and 18 s (32 k-points) on 4 vCPUs (AMD EPYC).", "r²SCAN+rVV10 relaxation, 3 runs (16 atoms): from 6 s (45 k-points, 4 steps) to 15 s (36 k-points, 11 steps) on 16 vCPUs, summing to 28 s.", "r²SCAN+rVV10 relaxation (16 atoms, 24 k-points, 9 steps): 26 s on 4 vCPUs (AMD EPYC).", "r²SCAN+rVV10 single point with band energies, 2 runs (16 atoms, 40 k-points): 8 s (bands at 32 k-points) and 10 s (bands at 74 k-points) on 16 vCPUs (AMD EPYC).", "Together these used 16 vCPU-minutes."]}}